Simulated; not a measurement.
{"formula": "FeTiF6", "space_group": "P-1", "property": "dielectric response", "method": {"name": "r²SCAN+U (U = 2.5 eV on Fe and 1.4 eV on Ti) finite displacements for the vibrations and the Born charges, by forces and Berry phases, and HSE06 perturbation theory for the electronic permittivity, at 0 K, in its magnetic order", "program": "dft", "known_error": "In our tests of this method on magnetic insulators in which HSE06 gave a value, most of them with a U, the electronic permittivity was typically 5% from the measured one (12 crystals, whose mean errors reached 10%), and the static one typically 7% (15, many measured at room temperature, whose mean errors reached 21%)."}, "notes": ["Perturbation theory here doesn't take r²SCAN with spin, so the electronic permittivity is HSE06's, on the same structure.", "The indices and the reflectance, at normal incidence, hold well below the gap and above the vibrations, and the polarisability is by Clausius and Mossotti's relation. A single permittivity is a mean over directions, and the single index and the reflectance follow from the mean electronic permittivity. The principal indices are listed lowest first, and the birefringence is their spread.", "Tensors have x along a and y in the plane of a and b, and a Born tensor is that of the atom at its site's listed position, with a row for each direction of the field. An element's sites are numbered in the structure's order.", "The listed frequencies are harmonic, at Γ and transverse, with each degenerate set given once. Stability away from Γ wasn't calculated.", "The remaining notes are on the crystal's structure and ground state.", "In our tests on five chlorides and bromides, the gap in r²SCAN with a U was up to 1.5 eV too narrow. We have tested no fluoride, whose gap may be several eV too narrow.", "r²SCAN+U can choose the wrong magnetic order, or give one to a crystal that really has none.", "With a U, an order of the d orbitals can distort a crystal far more than it really does."], "values": {"static_permittivity": 7.29, "electronic_permittivity": 2.51, "ionic_permittivity": 4.78, "refractive_index": 1.59, "principal_refractive_indices": [1.548, 1.594, 1.614], "birefringence": 0.067, "reflectance_below_the_gap": 0.051, "electronic_polarisability_Å3_per_formula_unit": 8.62, "static_permittivity_tensor": [[7.39, -0.61, -0.5], [-0.61, 7.02, 0.29], [-0.5, 0.29, 7.47]], "electronic_permittivity_tensor": [[2.47, 0.04, 0.06], [0.04, 2.52, -0.06], [0.06, -0.06, 2.55]], "born_charges_e": [{"site": "Fe", "mean": 2.53, "tensor": [[2.61, 0.17, -0.16], [-0.36, 2.34, 0.12], [-0.21, 0.01, 2.64]]}, {"site": "Ti", "mean": 4.81, "tensor": [[4.8, -0.41, 0.07], [0.46, 4.79, -0.02], [0.03, -0.15, 4.85]]}, {"site": "F1", "mean": -1.24, "tensor": [[-1.35, 0.55, 0.71], [0.56, -1.1, -0.55], [0.69, -0.54, -1.28]]}, {"site": "F2", "mean": -1.21, "tensor": [[-0.69, -0.15, 0.15], [-0.23, -1.74, 0.83], [0.2, 0.87, -1.21]]}, {"site": "F3", "mean": -1.21, "tensor": [[-1.66, -0.28, -0.81], [-0.38, -0.72, -0.33], [-0.81, -0.25, -1.26]]}], "infrared_active_frequencies_cm-1": [148, 154, 166, 200, 206, 223, 332, 334, 364, 518, 548, 554], "permittivity_that_each_adds": [0.29, 0.4, 0.38, 0.69, 0.6, 0.61, 0.05, 0.1, 0.07, 0.55, 0.51, 0.52], "other_optical_frequencies_cm-1": [96, 98, 170, 264, 275, 287, 449, 478, 633], "highest_polar_longitudinal_frequency_cm-1": 718}, "structure": {"cell": {"a": 5.184, "b": 5.191, "c": 5.481, "alpha": 90.61, "beta": 118.04, "gamma": 119.42}, "sites": [["Fe", "1a", 0, 0, 0], ["Ti", "1g", 0, 0.5, 0.5], ["F", "2i", 0.1026, 0.8451, 0.7399], ["F", "2i", 0.1081, 0.7374, 0.267], ["F", "2i", 0.471, 0.6286, 0.7366]], "relaxed_in": "r²SCAN+U (U = 2.5 eV on Fe and 1.4 eV on Ti)", "starting_structure": "a calculated one, made by putting other elements into a structure from the Materials Project or the Crystallography Open Database and relaxing it with the learned potential PET-OMat"}, "ground_state": {"method": "r²SCAN+U", "program": "dft", "energy_above_hull_meV_per_atom": 0, "magnetic_order": "antiferromagnetic"}, "notes_on_the_results": {"notes": ["Of the 4.78 that the ions add to the mean permittivity, 0.69 comes from the vibration at 200 cm⁻¹ (kinetic energy 51% F, 36% Fe and 13% Ti), 0.61 from that at 223 cm⁻¹ (74% F and 18% Fe) and 0.60 from that at 206 cm⁻¹ (49% F and 42% Fe). The lowest vibration that adds 0.1 or more is at 148 cm⁻¹ (89% F and 11% Fe), and adds 0.29. The polar vibrations' mean frequency, weighted by what each adds and taken over inverse squares, is 224 cm⁻¹.", "The lowest optical vibration's kinetic energy is 100% F, and the highest one's 100% F.", "The structure's symmetry forbids piezoelectricity.", "A comparison in PBEsol, with a U of 3.5 eV on Fe, on the crystal relaxed again, gave no result. The electrons, or their response, did not reach self-consistency. That relaxation, and any run in PBEsol with phonons or Berry phases, count in this record's times, but not in its values.", "The remaining notes are on the crystal's structure and ground state.", "The crystal's relaxation began in space group R-3 with 8 atoms in the primitive cell, and didn't keep that symmetry."]}, "run_times": {"this_property": ["r²SCAN+U finite-difference Γ-point phonons with their ground state (16 atoms, 80 k-points, spin-polarised): 60 min on 16 vCPUs (AMD EPYC).", "r²SCAN+U single point with Berry-phase polarisation, 25 runs (16 atoms, 144 k-points, spin-polarised): 30 to 63 s each on 16 vCPUs (AMD EPYC), summing to 22 min.", "HSE06 single point (16 atoms, 24 k-points, spin-polarised): 9.8 min on 16 vCPUs (AMD EPYC).", "HSE06 DFPT permittivity and Born charges with their ground state (16 atoms, 24 k-points, further k-points of its own for the field's response, spin-polarised): 5.0 min on 32 vCPUs (AMD EPYC).", "PBEsol+U single point, 4 runs (16 atoms, spin-polarised): from 5 s (24 k-points, light settings) to 29 s (60 k-points) on 4 vCPUs (AMD EPYC), summing to 67 s.", "PBEsol+U single point (16 atoms, 196 k-points, spin-polarised): 24 s on 16 vCPUs (AMD EPYC).", "PBEsol+U search for the lowest filling of the orbitals, 2 runs (16 atoms, spin-polarised, light settings): 13 s (12 k-points) and 93 s (18 k-points) on 4 vCPUs (AMD EPYC).", "PBEsol+U relaxation (16 atoms, 60 k-points, spin-polarised, 14 steps): 47 s on 16 vCPUs (AMD EPYC).", "PBEsol+U single point with band energies, 2 runs (16 atoms, 196 k-points, spin-polarised): 20 s (bands at 133 k-points) and 20 s (bands at 21 k-points) on 16 vCPUs (AMD EPYC).", "PBEsol+U DFPT Γ-point phonons, permittivity and Born charges with their ground state, with its SCF unconverged, 2 runs (16 atoms, 75 k-points, spin-polarised): 1.7 to 1.9 h each on 16 vCPUs (AMD EPYC).", "Together these used 86 vCPU-hours."]}}